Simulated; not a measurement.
{"formula": "Sc12Co6Zn", "space_group": "Im-3", "property": "Bader charges", "method": {"name": "r²SCAN, with Bader's analysis of the density", "program": "our DFT code", "known_error": "In our tests on over 100 crystals, our DFT code's and VASP's mean charges of an element differed by 0.01 e in the median, and by about 0.3 e at most, in perchlorates, where our DFT code's match a calculation with all the electrons."}, "notes": ["A Bader charge is not an oxidation state: in a salt it's usually smaller, and in an alloy it also counts how the atoms share the space.", "Our own script averages the atoms' charges, and gives any maximum of the density on a bond between two like atoms of a non-metal or metalloid to those atoms.", "Electrons between the atoms, as in an electride, count as an atom's unless the density has a maximum there.", "The remaining notes are on the crystal's structure and ground state.", "r²SCAN puts the magnetic metals Cr, Fe and Co too low in energy beside many of their compounds, so one that has been made can seem unstable, most of all where that element is among its competing phases.", "r²SCAN can give a metal moments that are too large, or that the real one lacks, and can choose the wrong order."], "structure": {"cell": {"a": 8.937}, "sites": [["Sc", "24g", 0, 0.1935, 0.2942], ["Co", "12e", 0.1201, 0, 0.5], ["Zn", "2a", 0, 0, 0]], "relaxed_in": "r²SCAN", "starting_structure": "a calculated one from the Alexandria database"}, "values": {"mean_charges_e": {"Sc": 1.24, "Co": -1.87, "Zn": -2.45}, "mean_basin_volumes_Å3": {"Sc": 13.9, "Co": 23.8, "Zn": 36.3}, "electrons_outside_the_atoms_per_formula_unit": 1.18}, "ground_state": {"method": "r²SCAN", "program": "our DFT code", "energy_above_hull_meV_per_atom": 77, "magnetic_order": "ferrimagnetic"}, "notes_on_the_results": {"notes": ["The density has maxima away from the nuclei, whose 1.18 electrons per formula unit belong to no atom.", "The basins leave out 3% of the cell, where the density is under 0.001 electrons per bohr³ or belongs to no atom."]}, "run_times": {"this_property": ["Our DFT code, r²SCAN single point with Bader charges (19 atoms, 256 k-points, spin-polarised): 44 s on 16 vCPUs (Intel Xeon)."]}}